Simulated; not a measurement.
{"formula": "Cr2SiO4", "space_group": "Fddd", "property": "the elastic constants, and the bulk, shear and Young's moduli", "method": {"name": "small strains, starting from the crystal as relaxed in revPBE+D3", "program": "our DFT code", "run_in": "revPBE+D3", "as_run": ["Our DFT code strained the relaxed crystal, in revPBE+D3."], "in_general": "The cell is strained slightly along each independent direction, its atoms are relaxed, and the elastic constants are read from the stresses, in the ground state's own method and magnetic order. The moduli are Hill's means for a dense polycrystal at 0 K. They say how a perfect crystal gives at first, and nothing of when it yields or breaks. Our DFT code, VASP or ABINIT gives the forces and stresses, and our own scripts fit the constants to them. Outside our DFT code they also relax the atoms, and they correct VASP's stress for its cutoff."}, "notes": ["Our DFT code strained the relaxed crystal, in revPBE+D3."], "caution": "Some of these results are doubtful; see the notes after them.", "values": {"bulk_modulus_in_GPa": null, "shear_modulus_in_GPa": null, "Young's_modulus_in_GPa": null}, "structure": {"origin_choice": 2, "cell": {"a": 5.706, "b": 9.424, "c": 11.105}, "sites": [["Cr", "16f", 0.125, 0.4941, 0.125], ["Si", "8a", 0.125, 0.125, 0.125], ["O", "32h", 0.0436, 0.2665, 0.4512]], "relaxed_in": "revPBE+D3", "starting_structure": "a measured one from the Crystallography Open Database"}, "notes_on_the_results": {"notes": ["Stiffness: no reliable result. A strained cell lies 0.3 meV per atom higher than it would if its stress were linear in the strain, so the stresses give no reliable elastic constants. That can happen where a strain lets an open shell's orbitals or spins settle into another state, or where the crystal is near an instability.", "A linear fit to the stresses all the same gives, in GPa, C₁₁ = 844, C₁₂ = 416, C₁₃ = 795, C₂₂ = 332, C₂₃ = 451, C₃₃ = 1132, C₄₄ = 39.1, C₅₅ = 97.3, C₆₆ = 59.2 (atoms relaxed under strains of about 1%, x along a and y in the plane of a and b). Hill's mean of those gives a bulk modulus of 464 GPa and a shear modulus of 71.5 GPa. These numbers may be far off, and don't count as results."], "on_the_method": {"caveats": ["D3's coefficients change steeply with this crystal's size, which may have given it a false cell, energy, modulus or magnetic order."]}}, "run_times": {"this_calculation": ["Our DFT code, revPBE+D3 relaxation in a fixed cell for the elastic constants, 7 runs (14 atoms, 135 k-points, spin-polarised): from 5 s (1 step) to 41 s (6 steps) on 16 vCPUs (AMD EPYC), summing to 2.5 min."]}}